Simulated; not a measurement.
{"formula": "Ti2CoCu", "space_group": "Fm-3m", "property": "magnetic ordering temperature, exchange couplings and magnons", "method": {"name": "r²SCAN linear response, with a classical Monte Carlo", "program": "The DFT code and UppASD 6.0.2"}, "notes": ["The spins are turned slightly, with all the electrons free to relax, and the energy is mapped on E = −Σ J e·e over pairs of unit vectors, so a positive J favours parallel spins.", "The response is on a k-mesh of 1,728 points, with 52 empty bands and a smearing of 0.1 eV.", "The Curie–Weiss temperature is much rougher than an ordering temperature, and can have the wrong sign where couplings compete.", "A coupling's neighbours are the number of such pairs that an atom of its first site has, on average.", "The remaining notes are on the crystal's structure and ground state.", "r²SCAN puts the magnetic metals Cr, Fe and Co too low in energy beside many of their compounds, so one that has been made can seem unstable, most of all where that element is among its competing phases.", "r²SCAN can give a metal moments that are too large, or that the real one lacks, and can choose the wrong order."], "structure": {"cell": {"a": 6.059}, "sites": [["Ti", "8c", 0.25, 0.25, 0.25], ["Co", "4a", 0, 0, 0], ["Cu", "4b", 0.5, 0.5, 0.5]], "relaxed_in": "r²SCAN", "starting_structure": "a calculated one from the Alexandria database"}, "values": {"curie_temperature_K": 454, "mean_field_temperature_K": 510, "curie_weiss_temperature_K": 510, "model_keeps_the_order": true, "magnon_bandwidth_meV": 192, "mean_spins_within_spheres_μB": {"Co": 1.56}, "chief_couplings": [{"pair": "Co–Co", "distance_Å": 4.28, "neighbours": 12, "J_meV": 6.94}, {"pair": "Co–Co", "distance_Å": 6.06, "neighbours": 6, "J_meV": 3.13}, {"pair": "Co–Co", "distance_Å": 7.42, "neighbours": 24, "J_meV": 0.98}, {"pair": "Co–Co", "distance_Å": 8.57, "neighbours": 12, "J_meV": 0.7}]}, "ground_state": {"method": "r²SCAN", "program": "dft", "energy_above_hull_meV_per_atom": 60, "magnetic_order": "ferrimagnetic"}, "notes_on_the_results": {"notes": ["In this calculation it is a metal. The moment on Ti (0.48 μB) counts as induced, and not as a spin.", "All of one atom's couplings add up to: Co +132 meV. The model fades them out between 7 and 14 Å, and each sum is of the faded ones, though the chief couplings are given whole.", "In the model this order is stable against every small turn, so no spiral, canting or other order lies lower.", "The magnons are from linear spin-wave theory without anisotropy, and no stiffness is given for the long waves, since it would rest on the net moment, and these spins don't add up to the crystal's. The higher magnons would be broadened by the electrons' spin flips."]}, "run_times": {"this_property": ["r²SCAN single point (4 atoms, 7×7×7 k-mesh, spin-polarised, light settings): 6 s on 4 vCPUs (Intel Xeon).", "r²SCAN single point with exchange couplings (4 atoms, 12×12×12 k-mesh, spin-polarised): 5.6 min on 4 vCPUs (Intel Xeon).", "UppASD, classical Heisenberg Monte Carlo temperature scan with the model's ground state and spin waves (1 spin and 100 couplings per cell, supercells of some thousands of spins): 22 s on 16 vCPUs (AMD EPYC).", "Together these used 29 vCPU-minutes."]}}